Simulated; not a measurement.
{"formula": "CuRh2S4", "space_group": "Fd-3m", "property": "relaxed structure and ground state", "method": {"name": "vdW-DF-cx", "program": "VASP 6.6.1", "in_general": "The crystal is relaxed with density functional theory in VASP, a plane-wave PAW code, using vdW-DF-cx, a nonlocal van der Waals functional, with spin. DFT starts from a learned potential's guess (PET-MAD or PET-OMat) where that lies near the starting structure, and from the starting structure too where the guess goes far. A few collinear magnetic orders are tried wherever a moment survives, and the relaxation keeps the starting symmetry unless such an order lowers it. All this is at 0 K, for perfectly ordered crystals, without zero-point energy, spin–orbit coupling or a Hubbard U. VASP gives the energies, forces and stresses, and our own optimiser moves the atoms and the cell, with the stress corrected for the finite cutoff."}, "values": {"volume_Å3_per_atom": 16.6, "density_g_per_cm3": 5.68, "formation_energy_eV_per_atom": -0.503, "band_gap_eV": 0.0, "magnetic_order": "none"}, "structure": {"origin_choice": 2, "cell": {"a": 9.759}, "sites": [["Cu", "8a", 0.125, 0.125, 0.125], ["Rh", "16d", 0.5, 0.5, 0.5], ["S", "32e", 0.2589, 0.2589, 0.2589]], "relaxed_in": "vdW-DF-cx", "starting_structure": "a measured one from the Crystallography Open Database", "before_relaxation": {"space_group": "Fd-3m", "origin_choice": 2, "cell": {"a": 9.791}, "sites": [["Cu", "8a", 0.125, 0.125, 0.125], ["Rh", "16d", 0.5, 0.5, 0.5], ["S", "32e", 0.259, 0.259, 0.259]]}}, "measured": ["Measured at an unlisted temperature: a = 9.791 Å (Riedel et al., Journal of Solid State Chemistry, 1981; COD 9012150). The relaxed volume is 1.0% smaller. In the measured cell, the relaxed fractional coordinates put every atom within 0.01 Å of its measured place."], "notes_on_the_results": {"notes": ["Relaxed CuRh₂S₄: space group Fd-3m, 14 atoms in the primitive cell, 16.60 Å³ per atom, 5.68 g/cm³", "Neighbours: Cu has 4 S at 2.26 Å [CuS₄ tetrahedron]. Rh has 6 S at 2.36 Å [RhS₆ octahedron, angles 86 to 94°]. S has 1 Cu at 2.26 Å and 3 Rh at 2.36 Å. The shortest Rh–Rh distance is 3.45 Å.", "Formation energy: −0.503 eV per atom, from fcc Cu (space group Fm-3m), fcc Rh (space group Fm-3m) and orthorhombic S₈ (space group Fddd).", "Magnetism: no moments. No lower state came from starting with parallel spins.", "Band gap (vdW-DF-cx): none, so it is a metal. The density of states at the Fermi level, averaged over about 0.1 eV, is 0.72 per eV per atom."]}, "run_times": {"this_calculation": ["VASP, vdW-DF-cx single point, 4 runs (14 atoms): from 44 s (5×5×5 k-mesh, light settings) to 98 s (5×5×5 k-mesh, spin-polarised, light settings) on 16 vCPUs, summing to 5.1 min.", "The learned potential PET-OMat, finite-difference Hessian to precondition DFT's relaxation (14 atoms): 8 s on 4 vCPUs (Intel Xeon).", "VASP, vdW-DF-cx relaxation (14 atoms, 5×5×5 k-mesh, 3 steps): 2.9 min on 16 vCPUs (AMD EPYC).", "VASP, vdW-DF-cx single point with band energies (14 atoms, 6×6×6 k-mesh, bands at 29 k-points): 2.5 min on 16 vCPUs (Intel Xeon).", "Together these used 2.8 vCPU-hours."]}}